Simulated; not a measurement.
{"formula": "Rb2Sc2NpTe6", "space_group": "C2/m", "property": "band gap", "method": {"name": "HSE06, without phonons or spin–orbit coupling", "program": "dft", "known_error": "We have no test on such magnets, and in our tests on four magnetic dioxides of actinides HSE06 missed the measured gap by 0.3 eV on average."}, "notes": ["Whether the gap is direct is judged in the zone of the magnetic cell, which is twice as large as the crystal's primitive cell and folds its bands.", "Spin–orbit coupling, which is left out, splits a partly filled f shell, and may change this gap markedly.", "The remaining notes are on the crystal's structure and ground state.", "A partly filled 5f shell has several states in r²SCAN, and a calculation can end in one that is up to 0.1 eV per atom above the lowest, with another gap and another ranking of the magnetic orders.", "The ground state's moments on neptunium are the spins alone, without the orbital moments that spin–orbit coupling brings. The real moments on neptunium, and their order, may be quite different, or they may vanish.", "r²SCAN+rVV10 can choose the wrong magnetic order, or give one to a crystal that really has none."], "caution": "The crystal's structure or ground state is in some doubt; see the notes after the results.", "structure": {"cell": {"a": 7.387, "b": 12.852, "c": 8.954, "beta": 105.66}, "sites": [["Rb", "4g", 0, 0.1633, 0], ["Sc", "4h", 0, 0.3323, 0.5], ["Np", "2c", 0, 0, 0.5], ["Te", "4i", 0.2828, 0, 0.3062], ["Te", "8j", 0.2364, 0.1703, 0.6944]], "relaxed_in": "r²SCAN+rVV10", "starting_structure": "a calculated one from the Alexandria database"}, "values": {"band_gap_eV": 1.4, "gap_type": "indirect", "least_direct_gap_eV": 1.56, "band_gap_with_spin_orbit_eV": null}, "ground_state": {"method": "r²SCAN+rVV10", "program": "dft", "energy_above_hull_meV_per_atom": 31, "band_gap_eV": 0.9, "band_gap_with_spin_orbit_eV": 0.73, "magnetic_order": "antiferromagnetic"}, "notes_on_the_results": {"notes": ["HSE06 with spin–orbit coupling isn't set up here for magnets. The change that the coupling makes in r²SCAN+rVV10 would leave a gap of 1.23 eV, but what it does to this partly filled shell there needn't hold in HSE06.", "The remaining notes are on the crystal's structure and ground state.", "The ground state's band edges weren't searched for again with spin–orbit coupling, so its gap with that may be too wide."]}, "run_times": {"this_property": ["HSE06 single point with band energies, 2 runs (22 atoms, 12 k-points, bands at 8 k-points, spin-polarised): 14 to 51 min each on 32 vCPUs (AMD EPYC).", "PBEsol+U single point, with its SCF unconverged (22 atoms, 4 k-points, spin-polarised): 2.4 min on 4 vCPUs (AMD EPYC).", "PBEsol+U single point, 2 runs (22 atoms, 4 k-points, spin-polarised): 22 s to 7.5 min each on 4 vCPUs (AMD EPYC).", "PBEsol+U search for the lowest filling of the orbitals (22 atoms, 4 k-points, spin-polarised, light settings): 3.2 min on 4 vCPUs (AMD EPYC).", "Together these used 36 vCPU-hours."]}}